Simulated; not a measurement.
{"formula": "SrMgPt", "space_group": "P-62m", "property": "electric field gradients and quadrupole couplings", "method": {"name": "r²SCAN", "program": "dft", "known_error": "These runs use's own PAW data, which differ from the ground state's."}, "notes": ["The gradients are for atoms at rest. Vzz is the tensor's principal value of largest size. A coupling is the size of eQVzz/h, for the isotope's tabulated quadrupole moment Q (Stone, IAEA, INDC(NDS)-0833, 2021). A site's number counts its element's sites in the structure's order.", "Spin–orbit coupling is left out, which can move the gradients at and beside Pt. In our tests it moved some heavy elements' by next to nothing, and Bi's in Bi₂Se₃ by over half."], "caution": "Some of these results are doubtful; see the notes after them.", "structure": {"cell": {"a": 7.542, "c": 4.379}, "sites": [["Sr", "3f", 0.4167, 0, 0], ["Mg", "3g", 0.7626, 0, 0.5], ["Pt", "1a", 0, 0, 0], ["Pt", "2d", "1/3", "2/3", 0.5]], "relaxed_in": "r²SCAN", "starting_structure": "a calculated one from the Open Quantum Materials Database"}, "values": {"sites": {"Sr": {"Vzz_1e21_V_per_m2": -3.12, "asymmetry": 0.3, "isotope": "87Sr", "quadrupole_coupling_size_MHz": 23.0, "highest_NQR_line_MHz": 3.8}, "Mg": {"Vzz_1e21_V_per_m2": 0.73, "asymmetry": 0.74, "isotope": "25Mg", "quadrupole_coupling_size_MHz": 3.51, "highest_NQR_line_MHz": 0.971}, "Pt1": {"Vzz_1e21_V_per_m2": -4.15, "asymmetry": 0.0, "Vzz_axis": "along c"}, "Pt2": {"Vzz_1e21_V_per_m2": 16.9, "asymmetry": 0.0, "Vzz_axis": "along c"}}}, "ground_state": {"method": "r²SCAN", "program": "dft", "energy_above_hull_meV_per_atom": 29, "magnetic_order": "none"}, "notes_on_the_results": {"notes": ["At Pt1, a coarser mesh of k-points changes the gradient by 17%.", "By Löwdin's projections in the DFT code, Pt1's d orbitals hold 9.39 electrons, and dxy + dx²−y² − (dxz + dyz)/2 − dz² is −0.01, with z along the axis of Vzz; Pt2's d orbitals hold 9.31 electrons, and dxy + dx²−y² − (dxz + dyz)/2 − dz² is +0.01, with z along the axis of Vzz. These counts move charge from anions to cations, so they compare only between sites with like neighbours, and to about 0.03 electron. A positive imbalance makes Vzz more positive, but uneven p orbitals, which aren't counted, often outweigh it.", "The gradient at Pt1 and Pt2 is what is left of large parts that cancel.", "At Sr and Mg, a coarser mesh of k-points may change the gradient by up to a quarter, or by 0.04 × 10²¹ V/m² where it is small.", "We haven't compared a gradient at Pt1 and Pt2 with measurement, so the known error doesn't cover it.", "The remaining notes are on the crystal's structure and ground state.", "The crystal lies 29 meV per atom above another structure of this formula, one from OQMD in space group P4/nmm.", "Another structure of this formula, one from the Materials Project in space group Pnma, lies 25 meV per atom below the crystal."]}, "run_times": {"this_property": ["r²SCAN single point with electric field gradients (9 atoms, 2,299 k-points): 2.0 min on 4 vCPUs (Intel Xeon).", "r²SCAN single point with electric field gradients on a coarser k-mesh as a check (9 atoms, 1,215 k-points): 42 s on 4 vCPUs (Intel Xeon).", "r²SCAN single point (9 atoms, 539 k-points): 47 s on 4 vCPUs (Intel Xeon).", "Together these used 14 vCPU-minutes."]}}